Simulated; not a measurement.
{"formula": "La5Co2Pt", "space_group": "I4/mcm", "property": "magnetic ground state among collinear orders", "method": {"name": "r²SCAN", "program": "dft", "known_error": "On metals of V to Ni other than oxides and halides in our tests, it told rightly whether a magnet has a net moment or is an antiferromagnet in 82 of 96, made strong magnets' net moments 14% too large on average, and gave moments to 13 of 22 that have no magnetic order. Its competing phases and elements may have used any of our builds. Put on one zero, their energies agreed within 0.13 meV per atom in nine of ten, but about one magnetic run in fifty ended in another state."}, "notes": ["The moments are spins alone, and a site's is that within a sphere whose radius is about 0.4 of its atom's shortest bond.", "A label such as La2 counts that element's sites, in the structure's order.", "The values with spin–orbit coupling rest on a further run, with no atom moved and the spins started along c. All the others leave it out.", "r²SCAN puts the magnetic metals Cr, Fe and Co too low in energy beside many of their compounds, so one that has been made can seem unstable, most of all where that element is among its competing phases.", "Plain r²SCAN's moments in the antiferromagnetic metals that we tested were about right where the measured ones are large, but 1 to 2 μB too high where those are about 2 μB or less. Plain r²SCAN also gives moments, small or large, to many metals that have no magnetic order."], "caution": "Some of these results are doubtful; see the notes after them.", "structure": {"cell": {"a": 7.558, "c": 14.245}, "sites": [["La", "4c", 0, 0, 0], ["La", "16l", 0.168, 0.668, 0.1362], ["Co", "8h", 0.3688, 0.8688, 0], ["Pt", "4a", 0, 0, 0.25]], "relaxed_in": "r²SCAN", "starting_structure": "a calculated one from the Alexandria database"}, "values": {"magnetic_order": "antiferromagnetic", "kind_of_order_is_decided_in_this_method": true, "net_moment_μB_per_formula_unit": 0.0, "site_moments_μB": {"La2": [0.04, -0.04], "Co": [0.63, -0.63]}, "with_spin_orbit": {"sizes_of_spin_moments_μB": {"Co": 0.61}}, "without_it_on_the_same_k_points": {"sizes_of_spin_moments_μB": {"Co": 0.64}}, "list_of_orders": [{"order": "spins opposed in all of the Co–Co pairs at 4.19 Å and all at 7.38 Å (0.5 μB on Co)", "energy_meV_per_magnetic_atom": -6.7}, {"order": "the ground state's order (spins opposed in all of the Co–Co pairs at 4.19 Å and none at 7.38 Å)", "energy_meV_per_magnetic_atom": -6.7}, {"order": "spins opposed in half of the Co–Co pairs at 4.19 Å and none at 7.38 Å (0.4 μB on Co)", "energy_meV_per_magnetic_atom": -2.1}, {"order": "no moments", "energy_meV_per_magnetic_atom": 0}]}, "ground_state": {"method": "r²SCAN", "program": "dft", "energy_above_hull_meV_per_atom": 108}, "notes_on_the_results": {"notes": ["By their coarse meshes of k-points, the list's energies can be several meV off.", "Spins are parallel out to 2.81 Å, and opposed in all of the Co–Co pairs at 4.18 Å and in none at 5.92 Å. The spins form (100) layers 1.8 to 2.0 Å apart, two up and two down. DFT often gives a metal weak moments that the real one lacks, so this one's may not be real.", "This is the lowest state found from 11 collinear starts. The list's distances and energies, per Co, are from rougher runs with fewer k-points, on the structure relaxed from parallel spins. With the two compared states relaxed and with the full k-points, this state lies 9.7 meV per Co below the state without moments."]}}